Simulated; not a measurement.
{"series": "A free film of tetragonal (P4₂/nmc) Hf0.5Zr0.5O2 with (110) faces, 6 layers of cations thick, at its crystal's own lattice, with n × (HF taken up) on each face of the cell", "what_changes": "the number n", "about": "These values are gathered from the members' own records, and the series may have further members that aren't given here. A pair of members is compared in the methods that have both. The methods disagree on it if two put it in opposite orders, each by more than any stated margin, and it's otherwise too close to tell if one is within that margin. Signs are counted likewise. A percentage is null where the mean size is within the margin. Agreement between methods doesn't show that they're right.", "quantities": [{"quantity": "the mean surface energy of its two faces, against free HF at 0 K, in J/m²", "methods_and_checks": ["Single points, in VASP unless another code is named, on r²SCAN+rVV10 structures that the learned potential PET-MAD searched, at 0 K with static nuclei. One-shot HSE06 is HSE06's energy and levels on r²SCAN+rVV10's orbitals, without self-consistency. It hasn't been checked against measurements. A search with twice the effort, from another seed, found a lower form, by over 0.02 J/m², in 3 of 34 films with an ending or moved ions that keep their phase. The largest gain was 0.09 J/m², or 8% of their mean surface energy. The records give the forms so found, but a film with no such start may have missed as much."], "members": [{"member": "n = 1", "note": "A film that we count as having left this phase is 0.65 J/m² lower in r²SCAN+rVV10. Any faces with which it leaves its phase are passed over, so its faces needn't be those that it has at other thicknesses. The bare film that its change counts from is only metastable, 0.64 J/m² over one that has left the phase, in r²SCAN+rVV10.", "r²SCAN+rVV10": 0.642, "r²SCAN": 0.456, "PBEsol": 0.476, "LDA": 0.523, "one-shot HSE06": 0.474, "HSE06": 0.47}, {"member": "n = 2", "note": "A film that we count as having left this phase is 0.10 J/m² lower in r²SCAN+rVV10. Any faces with which it leaves its phase are passed over, so its faces needn't be those that it has at other thicknesses. The bare film that its change counts from is only metastable, 0.64 J/m² over one that has left the phase, in r²SCAN+rVV10.", "r²SCAN+rVV10": -1.024, "r²SCAN": -1.109, "PBEsol": -0.975, "LDA": -1.235, "one-shot HSE06": -0.938, "HSE06": -0.941}], "agreement": {"margin": 0.02, "all methods": {"on_each_member's_sign": {"agree": 2, "disagree": 0}, "on_each_pair's_order": {"agree": 1, "disagree": 0}}, "r²SCAN against r²SCAN+rVV10": {"on_each_member's_sign": {"agree": 2, "disagree": 0}, "on_each_pair's_order": {"agree": 1, "disagree": 0}, "mean_difference": -0.135, "mean_absolute_difference_as_percent_of_the_mean_size": 16.3, "mean_absolute_difference_in_changes_between_members_as_percent_of_their_mean_size": 6.1}, "PBEsol against r²SCAN+rVV10": {"on_each_member's_sign": {"agree": 2, "disagree": 0}, "on_each_pair's_order": {"agree": 1, "disagree": 0}, "mean_difference": -0.0585, "mean_absolute_difference_as_percent_of_the_mean_size": 12.9, "mean_absolute_difference_in_changes_between_members_as_percent_of_their_mean_size": 12.9}, "LDA against r²SCAN+rVV10": {"on_each_member's_sign": {"agree": 2, "disagree": 0}, "on_each_pair's_order": {"agree": 1, "disagree": 0}, "mean_difference": -0.165, "mean_absolute_difference_as_percent_of_the_mean_size": 19.8, "mean_absolute_difference_in_changes_between_members_as_percent_of_their_mean_size": 5.5}, "one-shot HSE06 against r²SCAN+rVV10": {"on_each_member's_sign": {"agree": 2, "disagree": 0}, "on_each_pair's_order": {"agree": 1, "disagree": 0}, "mean_difference": -0.041, "mean_absolute_difference_as_percent_of_the_mean_size": 15.2, "mean_absolute_difference_in_changes_between_members_as_percent_of_their_mean_size": 15.2}, "HSE06 against r²SCAN+rVV10": {"on_each_member's_sign": {"agree": 2, "disagree": 0}, "on_each_pair's_order": {"agree": 1, "disagree": 0}, "mean_difference": -0.0445, "mean_absolute_difference_as_percent_of_the_mean_size": 15.3, "mean_absolute_difference_in_changes_between_members_as_percent_of_their_mean_size": 15.3}}}, {"quantity": "the film's energy over the compound's usual crystal, against free HF at 0 K, in meV per cation", "methods_and_checks": ["Single points, in VASP unless another code is named, on r²SCAN+rVV10 structures that the learned potential PET-MAD searched, at 0 K with static nuclei. One-shot HSE06 is HSE06's energy and levels on r²SCAN+rVV10's orbitals, without self-consistency. It hasn't been checked against measurements. A search with twice the effort, from another seed, found a lower form, by over 0.02 J/m², in 3 of 34 films with an ending or moved ions that keep their phase. The largest gain was 0.09 J/m², or 8% of their mean surface energy. The records give the forms so found, but a film with no such start may have missed as much."], "members": [{"member": "n = 1", "note": "A film that we count as having left this phase is 0.65 J/m² lower in r²SCAN+rVV10. Any faces with which it leaves its phase are passed over, so its faces needn't be those that it has at other thicknesses. The bare film that its change counts from is only metastable, 0.64 J/m² over one that has left the phase, in r²SCAN+rVV10.", "r²SCAN+rVV10": 269.9, "r²SCAN": 238.5, "PBEsol": 236.5, "LDA": 227.4, "one-shot HSE06": 255.1, "HSE06": 253.1}, {"member": "n = 2", "note": "A film that we count as having left this phase is 0.10 J/m² lower in r²SCAN+rVV10. Any faces with which it leaves its phase are passed over, so its faces needn't be those that it has at other thicknesses. The bare film that its change counts from is only metastable, 0.64 J/m² over one that has left the phase, in r²SCAN+rVV10.", "r²SCAN+rVV10": -184.5, "r²SCAN": -188.4, "PBEsol": -159.4, "LDA": -252.4, "one-shot HSE06": -129.9, "HSE06": -131.9}], "agreement": {"margin": 3.0, "all methods": {"on_each_member's_sign": {"agree": 2, "disagree": 0}, "on_each_pair's_order": {"agree": 1, "disagree": 0}}, "r²SCAN against r²SCAN+rVV10": {"on_each_member's_sign": {"agree": 2, "disagree": 0}, "on_each_pair's_order": {"agree": 1, "disagree": 0}, "mean_difference": -17.6, "mean_absolute_difference_as_percent_of_the_mean_size": 7.8, "mean_absolute_difference_in_changes_between_members_as_percent_of_their_mean_size": 6.1}, "PBEsol against r²SCAN+rVV10": {"on_each_member's_sign": {"agree": 2, "disagree": 0}, "on_each_pair's_order": {"agree": 1, "disagree": 0}, "mean_difference": -4.15, "mean_absolute_difference_as_percent_of_the_mean_size": 12.9, "mean_absolute_difference_in_changes_between_members_as_percent_of_their_mean_size": 12.9}, "LDA against r²SCAN+rVV10": {"on_each_member's_sign": {"agree": 2, "disagree": 0}, "on_each_pair's_order": {"agree": 1, "disagree": 0}, "mean_difference": -55.2, "mean_absolute_difference_as_percent_of_the_mean_size": 24.3, "mean_absolute_difference_in_changes_between_members_as_percent_of_their_mean_size": 5.6}, "one-shot HSE06 against r²SCAN+rVV10": {"on_each_member's_sign": {"agree": 2, "disagree": 0}, "on_each_pair's_order": {"agree": 1, "disagree": 0}, "mean_difference": 19.9, "mean_absolute_difference_as_percent_of_the_mean_size": 15.3, "mean_absolute_difference_in_changes_between_members_as_percent_of_their_mean_size": 15.3}, "HSE06 against r²SCAN+rVV10": {"on_each_member's_sign": {"agree": 2, "disagree": 0}, "on_each_pair's_order": {"agree": 1, "disagree": 0}, "mean_difference": 17.9, "mean_absolute_difference_as_percent_of_the_mean_size": 15.3, "mean_absolute_difference_in_changes_between_members_as_percent_of_their_mean_size": 15.3}}}, {"quantity": "the film's gap, in eV", "methods_and_checks": ["Single points, in VASP unless another code is named, on r²SCAN+rVV10 structures that the learned potential PET-MAD searched, at 0 K with static nuclei. One-shot HSE06 is HSE06's energy and levels on r²SCAN+rVV10's orbitals, without self-consistency. The crystals' ionisation energies in HSE06, one-shot or self-consistent, against 9 from photoemission on oxides and GaN: 7% off on average (our mark is 10%), and 3 are too large in size; the changes between them are 71% off (mark 50%), and 24 of 27 go the right way. This missed our marks. A search with twice the effort, from another seed, found a lower form, by over 0.02 J/m², in 3 of 34 films with an ending or moved ions that keep their phase. The largest gain was 0.09 J/m², or 8% of their mean surface energy. The records give the forms so found, but a film with no such start may have missed as much. With hydrogen on the faces, the levels depend on which of several nearly tied arrangements is lowest. In 33 of our first 94 watered films with several forms, those within 0.1 eV of each other differed by over 0.5 eV in the vacuum's step, and by up to 1.9 eV, or 30% of an ionisation energy. One-shot gaps are wider than self-consistent ones by 10% in TiO2, 32% in CeO2, and within 5% of them in our other compounds that had both."], "members": [{"member": "n = 1", "note": "A film that we count as having left this phase is 0.65 J/m² lower in r²SCAN+rVV10. Any faces with which it leaves its phase are passed over, so its faces needn't be those that it has at other thicknesses. The bare film that its change counts from is only metastable, 0.64 J/m² over one that has left the phase, in r²SCAN+rVV10.", "r²SCAN+rVV10": 4.27, "one-shot HSE06": 5.56, "HSE06": 5.42}, {"member": "n = 2", "note": "A film that we count as having left this phase is 0.10 J/m² lower in r²SCAN+rVV10. Any faces with which it leaves its phase are passed over, so its faces needn't be those that it has at other thicknesses. The bare film that its change counts from is only metastable, 0.64 J/m² over one that has left the phase, in r²SCAN+rVV10.", "r²SCAN+rVV10": 4.94, "one-shot HSE06": 6.21, "HSE06": 6.11}], "agreement": {"margin": 0.05, "all methods": {"on_each_member's_sign": {"agree": 2, "disagree": 0}, "on_each_pair's_order": {"agree": 1, "disagree": 0}}, "one-shot HSE06 against r²SCAN+rVV10": {"on_each_member's_sign": {"agree": 2, "disagree": 0}, "on_each_pair's_order": {"agree": 1, "disagree": 0}, "mean_difference": 1.28, "mean_absolute_difference_as_percent_of_the_mean_size": 27.8, "mean_absolute_difference_in_changes_between_members_as_percent_of_their_mean_size": 3.0}, "HSE06 against r²SCAN+rVV10": {"on_each_member's_sign": {"agree": 2, "disagree": 0}, "on_each_pair's_order": {"agree": 1, "disagree": 0}, "mean_difference": 1.16, "mean_absolute_difference_as_percent_of_the_mean_size": 25.2, "mean_absolute_difference_in_changes_between_members_as_percent_of_their_mean_size": 3.0}}}, {"quantity": "the crystal's ionisation energy through the film's faces, as their mean, in eV", "methods_and_checks": ["Single points, in VASP unless another code is named, on r²SCAN+rVV10 structures that the learned potential PET-MAD searched, at 0 K with static nuclei. One-shot HSE06 is HSE06's energy and levels on r²SCAN+rVV10's orbitals, without self-consistency. The crystals' ionisation energies in HSE06, one-shot or self-consistent, against 9 from photoemission on oxides and GaN: 7% off on average (our mark is 10%), and 3 are too large in size; the changes between them are 71% off (mark 50%), and 24 of 27 go the right way. This missed our marks. A search with twice the effort, from another seed, found a lower form, by over 0.02 J/m², in 3 of 34 films with an ending or moved ions that keep their phase. The largest gain was 0.09 J/m², or 8% of their mean surface energy. The records give the forms so found, but a film with no such start may have missed as much. With hydrogen on the faces, the levels depend on which of several nearly tied arrangements is lowest. In 33 of our first 94 watered films with several forms, those within 0.1 eV of each other differed by over 0.5 eV in the vacuum's step, and by up to 1.9 eV, or 30% of an ionisation energy. One-shot gaps are wider than self-consistent ones by 10% in TiO2, 32% in CeO2, and within 5% of them in our other compounds that had both."], "members": [{"member": "n = 1", "note": "A film that we count as having left this phase is 0.65 J/m² lower in r²SCAN+rVV10. Any faces with which it leaves its phase are passed over, so its faces needn't be those that it has at other thicknesses. The bare film that its change counts from is only metastable, 0.64 J/m² over one that has left the phase, in r²SCAN+rVV10.", "r²SCAN+rVV10": 8.13, "one-shot HSE06": 8.84, "HSE06": 8.88}, {"member": "n = 2", "note": "A film that we count as having left this phase is 0.10 J/m² lower in r²SCAN+rVV10. Any faces with which it leaves its phase are passed over, so its faces needn't be those that it has at other thicknesses. The bare film that its change counts from is only metastable, 0.64 J/m² over one that has left the phase, in r²SCAN+rVV10.", "r²SCAN+rVV10": 7.55, "one-shot HSE06": 8.25, "HSE06": 8.29}], "agreement": {"margin": 0.05, "all methods": {"on_each_member's_sign": {"agree": 2, "disagree": 0}, "on_each_pair's_order": {"agree": 1, "disagree": 0}}, "one-shot HSE06 against r²SCAN+rVV10": {"on_each_member's_sign": {"agree": 2, "disagree": 0}, "on_each_pair's_order": {"agree": 1, "disagree": 0}, "mean_difference": 0.705, "mean_absolute_difference_as_percent_of_the_mean_size": 9.0, "mean_absolute_difference_in_changes_between_members_as_percent_of_their_mean_size": 1.7}, "HSE06 against r²SCAN+rVV10": {"on_each_member's_sign": {"agree": 2, "disagree": 0}, "on_each_pair's_order": {"agree": 1, "disagree": 0}, "mean_difference": 0.745, "mean_absolute_difference_as_percent_of_the_mean_size": 9.5, "mean_absolute_difference_in_changes_between_members_as_percent_of_their_mean_size": 1.7}}}, {"quantity": "the energy of the change from the bare film, against free HF at 0 K, in eV for each (HF taken up)", "methods_and_checks": ["Single points, in VASP unless another code is named, on r²SCAN+rVV10 structures that the learned potential PET-MAD searched, at 0 K with static nuclei. One-shot HSE06 is HSE06's energy and levels on r²SCAN+rVV10's orbitals, without self-consistency. It hasn't been checked against measurements. A search with twice the effort, from another seed, found a lower form, by over 0.02 J/m², in 3 of 34 films with an ending or moved ions that keep their phase. The largest gain was 0.09 J/m², or 8% of their mean surface energy. The records give the forms so found, but a film with no such start may have missed as much."], "members": [{"member": "n = 1", "note": "A film that we count as having left this phase is 0.65 J/m² lower in r²SCAN+rVV10. Any faces with which it leaves its phase are passed over, so its faces needn't be those that it has at other thicknesses. The bare film that its change counts from is only metastable, 0.64 J/m² over one that has left the phase, in r²SCAN+rVV10.", "r²SCAN+rVV10": -2.539, "r²SCAN": -2.396, "PBEsol": -2.27, "LDA": -2.726, "one-shot HSE06": -2.192, "HSE06": -2.194}, {"member": "n = 2", "note": "A film that we count as having left this phase is 0.10 J/m² lower in r²SCAN+rVV10. Any faces with which it leaves its phase are passed over, so its faces needn't be those that it has at other thicknesses. The bare film that its change counts from is only metastable, 0.64 J/m² over one that has left the phase, in r²SCAN+rVV10.", "r²SCAN+rVV10": -2.633, "r²SCAN": -2.479, "PBEsol": -2.322, "LDA": -2.802, "one-shot HSE06": -2.251, "HSE06": -2.252}], "agreement": {"margin": 0.03, "all methods": {"on_each_member's_sign": {"agree": 2, "disagree": 0}, "on_each_pair's_order": {"agree": 1, "disagree": 0}}, "r²SCAN against r²SCAN+rVV10": {"on_each_member's_sign": {"agree": 2, "disagree": 0}, "on_each_pair's_order": {"agree": 1, "disagree": 0}, "mean_difference": 0.149, "mean_absolute_difference_as_percent_of_the_mean_size": 5.7, "mean_absolute_difference_in_changes_between_members_as_percent_of_their_mean_size": 11.7}, "PBEsol against r²SCAN+rVV10": {"on_each_member's_sign": {"agree": 2, "disagree": 0}, "on_each_pair's_order": {"agree": 1, "disagree": 0}, "mean_difference": 0.29, "mean_absolute_difference_as_percent_of_the_mean_size": 11.2, "mean_absolute_difference_in_changes_between_members_as_percent_of_their_mean_size": 44.7}, "LDA against r²SCAN+rVV10": {"on_each_member's_sign": {"agree": 2, "disagree": 0}, "on_each_pair's_order": {"agree": 1, "disagree": 0}, "mean_difference": -0.178, "mean_absolute_difference_as_percent_of_the_mean_size": 6.9, "mean_absolute_difference_in_changes_between_members_as_percent_of_their_mean_size": 19.1}, "one-shot HSE06 against r²SCAN+rVV10": {"on_each_member's_sign": {"agree": 2, "disagree": 0}, "on_each_pair's_order": {"agree": 1, "disagree": 0}, "mean_difference": 0.365, "mean_absolute_difference_as_percent_of_the_mean_size": 14.1, "mean_absolute_difference_in_changes_between_members_as_percent_of_their_mean_size": 37.2}, "HSE06 against r²SCAN+rVV10": {"on_each_member's_sign": {"agree": 2, "disagree": 0}, "on_each_pair's_order": {"agree": 1, "disagree": 0}, "mean_difference": 0.363, "mean_absolute_difference_as_percent_of_the_mean_size": 14.0, "mean_absolute_difference_in_changes_between_members_as_percent_of_their_mean_size": 38.3}}}, {"quantity": "the mean surface stress, in N/m", "methods_and_checks": ["Single points, in VASP unless another code is named, on r²SCAN+rVV10 structures that the learned potential PET-MAD searched, at 0 K with static nuclei. One-shot HSE06 is HSE06's energy and levels on r²SCAN+rVV10's orbitals, without self-consistency. It hasn't been checked against measurements. A search with twice the effort, from another seed, found a lower form, by over 0.02 J/m², in 3 of 34 films with an ending or moved ions that keep their phase. The largest gain was 0.09 J/m², or 8% of their mean surface energy. The records give the forms so found, but a film with no such start may have missed as much."], "members": [{"member": "n = 1", "note": "A film that we count as having left this phase is 0.65 J/m² lower in r²SCAN+rVV10. Any faces with which it leaves its phase are passed over, so its faces needn't be those that it has at other thicknesses. The bare film that its change counts from is only metastable, 0.64 J/m² over one that has left the phase, in r²SCAN+rVV10.", "r²SCAN+rVV10": 2.85}, {"member": "n = 2", "note": "A film that we count as having left this phase is 0.10 J/m² lower in r²SCAN+rVV10. Any faces with which it leaves its phase are passed over, so its faces needn't be those that it has at other thicknesses. The bare film that its change counts from is only metastable, 0.64 J/m² over one that has left the phase, in r²SCAN+rVV10.", "r²SCAN+rVV10": 1.2}]}]}